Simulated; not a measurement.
{"formula": "Cs2NaAsO4", "space_group": "P2_1/m", "property": "electric field gradients and quadrupole couplings", "method": {"name": "r²SCAN", "program": "dft", "known_error": "In our tests on 74 crystals, 83 quadrupole couplings of various elements lay typically 10% from the measured ones, and within 25% four times in five, though small ones can be far off."}, "notes": ["The gradients are for atoms at rest. Vzz is the tensor's principal value of largest size. A coupling is the size of eQVzz/h, for the isotope's tabulated quadrupole moment Q (Stone, IAEA, INDC(NDS)-0833, 2021). A site's number counts its element's sites in the structure's order.", "The remaining notes are on the crystal's structure and ground state.", "The gap in r²SCAN is typically 20 to 30% too narrow, by our tests."], "values": {"sites": {"Cs1": {"Vzz_1e21_V_per_m2": 7.25, "asymmetry": 0.21, "isotope": "133Cs", "quadrupole_coupling_size_MHz": 0.602, "highest_NQR_line_MHz": 0.128}, "Cs2": {"Vzz_1e21_V_per_m2": -5.08, "asymmetry": 0.55, "isotope": "133Cs", "quadrupole_coupling_size_MHz": 0.422, "highest_NQR_line_MHz": 0.087}, "Na": {"Vzz_1e21_V_per_m2": 0.5, "asymmetry": 0.25, "isotope": "23Na", "quadrupole_coupling_size_MHz": 1.25, "highest_NQR_line_MHz": 0.631}, "As": {"Vzz_1e21_V_per_m2": -1.28, "asymmetry": 0.46, "Vzz_axis": "at 12° to its shortest bond (to O)", "isotope": "75As", "quadrupole_coupling_size_MHz": 9.63, "highest_NQR_line_MHz": 4.98}, "O1": {"Vzz_1e21_V_per_m2": 12.4, "asymmetry": 0.07, "isotope": "17O", "quadrupole_coupling_size_MHz": 7.7, "highest_NQR_line_MHz": 2.31}, "O2": {"Vzz_1e21_V_per_m2": 12.4, "asymmetry": 0.02, "isotope": "17O", "quadrupole_coupling_size_MHz": 7.65, "highest_NQR_line_MHz": 2.29}, "O3": {"Vzz_1e21_V_per_m2": 11.8, "asymmetry": 0.05, "isotope": "17O", "quadrupole_coupling_size_MHz": 7.29, "highest_NQR_line_MHz": 2.19}}}, "structure": {"cell": {"a": 6.052, "b": 6.158, "c": 8.29, "beta": 92.25}, "sites": [["Cs", "2e", 0.1639, 0.25, 0.1878], ["Cs", "2e", 0.7017, 0.25, 0.4934], ["Na", "2e", 0.6389, 0.25, 0.9775], ["As", "2e", 0.2132, 0.25, 0.7613], ["O", "2e", 0.2023, 0.25, 0.5567], ["O", "2e", 0.9526, 0.25, 0.8306], ["O", "4f", 0.3543, 0.0283, 0.8325]], "relaxed_in": "r²SCAN", "starting_structure": "a measured one from the Crystallography Open Database"}, "ground_state": {"method": "r²SCAN", "program": "dft", "energy_above_hull_meV_per_atom": 0, "magnetic_order": "none"}, "notes_on_the_results": {"notes": ["By Löwdin's projections, As's p orbital along the axis of Vzz holds 0.69 electrons, and the two across it 0.68 each on average. These counts move charge from anions to cations, so they compare only between sites with like neighbours, and to about 0.03 electron. In our tests an imbalance of under 0.2 electron followed the gradient poorly."]}, "run_times": {"this_property": ["r²SCAN single point with electric field gradients (16 atoms, 120 k-points): 7 s on 16 vCPUs (AMD EPYC).", "r²SCAN single point (16 atoms, 120 k-points): 11 s on 16 vCPUs (AMD EPYC).", "Together these used 4.8 vCPU-minutes."]}}